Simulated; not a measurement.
{"formula": "Ba2UMoO6", "space_group": "Fm-3m", "property": "magnetic ground state among collinear orders", "method": {"name": "r²SCAN+U (U = 1 eV on uranium and 2.7 eV on Mo)", "program": "dft", "known_error": "On oxides and halides of Ce and uranium we have tested it on only two measured magnets, which are too few to give its error."}, "notes": ["The moments are spins alone, and a site's is that within a sphere whose radius is about 0.4 of its atom's shortest bond. That holds only a third to three quarters of a 4d or 5d ion's spin.", "The values with spin–orbit coupling rest on a further run, with no atom moved and the spins started along c. All the others leave it out. A small change in an actinide's spin doesn't show that the coupling matters little.", "The moments on uranium are the spins alone, without the orbital moment, which opposes the spin and is usually as large or larger. The real moments on uranium, and their order, may be quite different, or they may vanish.", "The gap in r²SCAN+U may be too narrow, but a U on Mo or W can also open a gap in a crystal that is really a metal."], "caution": "Some of these results are doubtful; see the notes after them.", "structure": {"cell": {"a": 8.518}, "sites": [["Ba", "8c", 0.25, 0.25, 0.25], ["U", "4a", 0, 0, 0], ["Mo", "4b", 0.5, 0.5, 0.5], ["O", "24e", 0.2516, 0, 0]], "relaxed_in": "r²SCAN+U (U = 1 eV on uranium and 2.7 eV on Mo)", "starting_structure": "a calculated one from the Alexandria database"}, "values": {"magnetic_order": "antiferromagnetic", "kind_of_order_is_decided_in_this_method": true, "net_moment_μB_per_formula_unit": 0.0, "site_moments_μB": {"U": [0.9, -0.9], "Mo": [1.68, -1.68], "O": 0.0}, "with_spin_orbit": {"sizes_of_spin_moments_μB": {"U": 0.84, "Mo": 1.68}}, "without_it_on_the_same_k_points": {"sizes_of_spin_moments_μB": {"U": 0.9, "Mo": 1.68}}, "list_of_orders": [{"order": "the ground state's order (spins opposed in 1/3 of the Mo–U pairs at 4.26 Å)", "energy_meV_per_magnetic_atom": -8.1}, {"order": "spins opposed in 2/3 of the Mo–U pairs at 4.26 Å", "energy_meV_per_magnetic_atom": -6.2}, {"order": "spins opposed in half of the Mo–U pairs at 4.26 Å", "energy_meV_per_magnetic_atom": -4.2}, {"order": "parallel spins", "energy_meV_per_magnetic_atom": 0}, {"order": "Mo opposed to U (spins opposed in all of the Mo–U pairs at 4.26 Å)", "energy_meV_per_magnetic_atom": 6.1}]}, "ground_state": {"method": "r²SCAN+U", "program": "dft", "energy_above_hull_meV_per_atom": 0}, "notes_on_the_results": {"notes": ["By their coarse meshes of k-points, the list's energies can be several meV off.", "The lowest calculated mixture of competing phases rests on the fitted energy of Mo, with which that metal's compounds are usually off by 0.1 eV for each of its atoms, and seldom by over 0.3. Alloys and other metal-rich compounds of Mo are left out in r²SCAN+U, and one of them might lower the mixture.", "Spins are opposed in 1/3 of the Mo–U pairs at 4.26 Å and in 2/3 of the Mo–Mo pairs at 6.02 Å. The spins form alternating (100) layers, 4.3 Å apart. The pairs that O bridges at over 140° are Mo–O–U at 4.26 Å (180°), 1/3 opposed.", "This is the lowest state found from six collinear starts. The list's distances and energies, per U or Mo atom, are from rougher runs with fewer k-points, on the structure relaxed from parallel spins. With the full k-points, and relaxed only where that promised a gain, this state lies 7.9 meV per U or Mo atom below parallel spins. Relaxing this order promised next to no gain, so its structure is the one to which the parallel start relaxed. The list leaves out the state without moments, which lies at +1649.", "The electrons with a U may settle in several states, and this is the lowest that a search found in this cell."]}}